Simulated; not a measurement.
{"formula": "Na6MgBr8", "space_group": "Fm-3m", "property": "refractive index and optical absorption", "method": {"name": "r²SCAN+rVV10 by independent particles, moved to HSE06's gap, without excitons, local fields, phonons or spin–orbit coupling", "program": "dft", "known_error": "In our tests on 54 crystals with direct gaps over 1.2 eV, it missed the refractive index measured below the gap by 3% on average, while Abbe numbers were about a quarter too high, and absorption near the edge was often only half the measured."}, "notes": ["The onsets rest on HSE06's gap, which is too narrow in such halides, and leave out excitons, which lower a real edge and so take back part of that error. In our tests on five, that gap lay from 1.5 eV under the measured edge of absorption to 0.3 above it.", "The remaining notes are on the crystal's structure and ground state.", "The gap of a halide in r²SCAN+rVV10 is typically 25 to 35% too narrow, by our tests."], "caution": "Some of these results are doubtful; see the notes after them.", "values": {"refractive_index_at_long_wavelengths": 1.7, "electronic_permittivity": 2.88, "refractive_index_at_589_nm": 1.72, "abbe_number": 37, "onset_of_direct_absorption_at_1_per_μm_eV": 5.55, "onset_above_band_gap_eV": 0.01, "onset_of_direct_absorption_at_10_per_μm_eV": 6.3, "direct_absorption_at_589_nm_per_μm": 0, "efficiency_of_an_ideal_solar_cell_0.5_μm_thick_by_direct_absorption_percent": 0.0}, "structure": {"cell": {"a": 11.712}, "sites": [["Na", "24d", 0, 0.25, 0.25], ["Mg", "4a", 0, 0, 0], ["Br", "8c", 0.25, 0.25, 0.25], ["Br", "24e", 0.2311, 0, 0]], "relaxed_in": "r²SCAN+rVV10", "starting_structure": "a calculated one, made by putting other elements into a structure from the Materials Project or the Crystallography Open Database and relaxing it with the learned potential PET-OMat"}, "ground_state": {"method": "r²SCAN+rVV10", "program": "dft", "energy_above_hull_meV_per_atom": 4, "magnetic_order": "none"}, "notes_on_the_results": {"notes": ["Every transition is moved up by 0.52 eV, which makes the least direct gap 5.55 eV, as in HSE06. That is also its band gap.", "The transition across r²SCAN+rVV10's least direct gap, at Γ, is allowed: its Kane energy 2|p|²/m is 10.20 eV, as a mean over polarisations. That is summed over the 3 transitions within about 0.03 eV of the lowest.", "Up to 13 eV, the mean ε₂, smoothed by 0.1 eV, has peaks of 6.2 at 9.0 eV and 5.0 at 10.7 eV.", "Spin–orbit coupling, which is left out, narrows the least direct gap by 0.19 eV, and may move the onsets by as much."]}, "run_times": {"this_property": ["HSE06 single point with band energies (15 atoms, 16 k-points, bands at 2 k-points): 17 s on 16 vCPUs (Intel Xeon).", "r²SCAN+rVV10 single point with independent-particle optics (15 atoms, 4×4×4 k-mesh, 133 bands, k·p interpolation between the k-points): 78 s on 4 vCPUs (Intel Xeon).", "r²SCAN+rVV10 single point with independent-particle optics (15 atoms, 4×4×4 k-mesh, 1 k-point for the optics, 41 empty bands): 35 s on 4 vCPUs (Intel Xeon).", "Together these used 12 vCPU-minutes."]}}